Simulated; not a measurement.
{"formula": "V2RuPt", "space_group": "Cmmm", "property": "magnetic ground state among collinear orders", "method": {"name": "r²SCAN", "program": "dft", "known_error": "On metals of V to Ni other than oxides and halides in our tests, it told rightly whether a magnet has a net moment or is an antiferromagnet in 82 of 96, made strong magnets' net moments 14% too large on average, and gave moments to 13 of 22 that have no magnetic order. Its competing phases and elements may have used any of our builds. Put on one zero, their energies agreed within 0.13 meV per atom in nine of ten, but about one magnetic run in fifty ended in another state."}, "notes": ["The moments are spins alone, and a site's is that within a sphere whose radius is about 0.4 of its atom's shortest bond.", "A label such as V3 counts that element's sites, in the structure's order.", "The values with spin–orbit coupling rest on a further run, with no atom moved and the spins started along c. All the others leave it out.", "Plain r²SCAN's moments in the antiferromagnetic metals that we tested were about right where the measured ones are large, but 1 to 2 μB too high where those are about 2 μB or less. Plain r²SCAN also gives moments, small or large, to many metals that have no magnetic order."], "caution": "Some of these results are doubtful; see the notes after them.", "values": {"magnetic_order": "antiferromagnetic", "kind_of_order_is_decided_in_this_method": true, "net_moment_μB_per_formula_unit": 0.0, "site_moments_μB": {"V3": [0.88, -0.88]}, "with_spin_orbit": {"sizes_of_spin_moments_μB": {"V": {"from": 0.0, "to": 0.87}}}, "without_it_on_the_same_k_points": {"sizes_of_spin_moments_μB": {"V": {"from": 0.0, "to": 0.88}}}, "list_of_orders": [{"order": "the ground state's order (spins opposed in all of the V3–V3 pairs at 3.28 Å, all at 3.64 Å and none at 3.95 Å)", "energy_meV_per_magnetic_atom": -16.1}, {"order": "spins opposed in none of the V3–V3 pairs at 3.28 Å, none at 3.64 Å and all at 3.95 Å (0.5 μB on only half of the V)", "energy_meV_per_magnetic_atom": -2.3}, {"order": "spins opposed in none of the V3–V3 pairs at 3.28 Å, all at 3.64 Å and all at 3.95 Å (0.5 μB on only half of the V)", "energy_meV_per_magnetic_atom": -1.5}, {"order": "spins opposed in all of the V1–V3 pairs at 2.57 Å, none of the V3–V3 pairs at 3.28 Å, none at 3.64 Å and none at 3.95 Å (0.3 μB on V)", "energy_meV_per_magnetic_atom": 0}]}, "structure": {"cell": {"a": 7.16, "b": 7.79, "c": 3.958}, "sites": [["V", "2a", 0, 0, 0], ["V", "2b", 0.5, 0, 0], ["V", "4j", 0, 0.2111, 0.5], ["Ru", "4h", 0.2812, 0, 0.5], ["Pt", "4e", 0.25, 0.25, 0]], "relaxed_in": "r²SCAN", "starting_structure": "a calculated one from the Open Quantum Materials Database"}, "ground_state": {"method": "r²SCAN", "program": "dft", "energy_above_hull_meV_per_atom": 41}, "notes_on_the_results": {"notes": ["By their coarse meshes of k-points, the list's energies can be several meV off.", "Spins are opposed in all of the V3–V3 pairs at 3.29 Å and in all at 3.63 Å. The spins form alternating (110) layers, 2.2 to 3.0 Å apart.", "This is the lowest state found from 21 collinear starts. The list's distances and energies, per magnetic atom, are from rougher runs with fewer k-points, on the structure relaxed from parallel spins. With the two compared states relaxed and with the full k-points, this state lies 16.9 meV per magnetic atom below the state that parallel spins led to. Some spins of a parallel start turned over by themselves, so there is no relaxed parallel state to compare with. The list leaves out further states, from −0.6 up. The atoms that count as magnetic here are half of the V."]}}